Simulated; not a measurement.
{"formula": "Ba3SrCo4O12", "space_group": "Pmm2", "property": "orbital make-up of the electronic states", "method": {"name": "r²SCAN+U (U = 2.3 eV on Co), with Löwdin's projections of the states", "program": "our DFT code", "known_error": "In our tests on eleven compounds of Cr to Ni, VASP's U, which acts on other orbitals than our DFT code's, gave the d states 1 to 9 points more of the valence edge, in one made the lowest empty state another band's, and moved the d states' centre up by up to 0.4 eV and the anion's p down by up to 0.6 in the five where those were compared, while another choice of orbitals often changes a share by 10 to 60% of itself."}, "notes": ["Our DFT code projects the states on free atoms' orbitals, made orthogonal by Löwdin's method, and our own script averages over energy, so counts and shares are approximate.", "A shell's centre is the mean energy of the middle 80% of its filled states, over all its element's atoms, and its marks are the means around their 10% and 90% points. Its count includes its share of the bonds, so a formally empty shell has one too.", "What a shell has below the lowest energy that is counted, as in the 2s bands of N, O and F, is left out, so its count can be short.", "Energies are from the valence-band top, and states are counted down to −12 eV, or −17 for Ba 5p. A shell may have gaps between its marks, so its centre is a mean and needn't be a level. Weight in a distant band can pull a mark far out, and the centre too.", "The U lowers the filled states of the shell that it acts on and raises the empty ones, so these figures depend on its size.", "The shares of the highest filled and the lowest empty state are means over any states that are degenerate with them. Those within 0.3 eV can differ, since a flatter band nearby can outweigh that state.", "The rest of the states lies in shells that aren't named, such as most elements' outer s, or in no orbital, as between the atoms. Most metals' empty p shells aren't projected on, so their neighbours' counts and shares take in part of that weight.", "The empty d shells of Ba and Sr are projected on for the shares, and not for the counts.", "The d shells of Ba and Sr are wide enough to take in part of the neighbours' states, so their weight in the filled states can be too high.", "These states are calculated without spin–orbit coupling, which would split Ba 5p.", "The remaining notes are on the crystal's structure and ground state.", "In our tests on oxides, the gap in r²SCAN with a U missed measured ones by 0.5 eV on average, and was about as often too wide as too narrow.", "r²SCAN+U can choose the wrong magnetic order, or give one to a crystal that really has none."], "caution": "The crystal's structure or ground state is in some doubt; see the notes after the results.", "values": {"filled_shells": {"Ba 5p": {"electrons_per_atom": 5.9, "centre_eV": -10.76, "lower_mark_eV": -11.1, "upper_mark_eV": -9.5}, "Co 3d": {"electrons_per_atom": 6.9, "centre_eV": -3.69, "lower_mark_eV": -5.9, "upper_mark_eV": -0.9}, "O 2p": {"electrons_per_atom": 5.0, "centre_eV": -2.57, "lower_mark_eV": -5.1, "upper_mark_eV": -0.7}}, "shares_within_0.3_eV_of_the_valence_band_top_percent": {"O 2p": 62, "Co 3d": 33, "Ba 5d": 2, "the rest": 3}, "shares_within_0.3_eV_of_the_conduction_band_bottom_percent": {"Co 3d": 80, "O 2p": 18, "Ba 5d": 1, "the rest": 1}, "shares_of_the_highest_filled_state_percent": {"O 2p": 63, "Co 3d": 33, "Ba 5d": 1, "the rest": 3}, "shares_of_the_lowest_empty_state_percent": {"Co 3d": 79, "O 2p": 19, "Ba 5d": 1, "the rest": 1}}, "structure": {"cell": {"a": 4.749, "b": 5.611, "c": 9.705}, "sites": [["Ba", "1a", 0, 0, 0], ["Ba", "1b", 0, 0.5, 0.4976], ["Ba", "1c", 0.5, 0, 0.6665], ["Sr", "1d", 0.5, 0.5, 0.1645], ["Co", "2e", 0.2498, 0, 0.329], ["Co", "2f", 0.2498, 0.5, 0.8365], ["O", "1a", 0, 0, 0.4804], ["O", "1b", 0, 0.5, 0.9872], ["O", "1c", 0.5, 0, 0.1788], ["O", "1d", 0.5, 0.5, 0.6859], ["O", "2g", 0, 0.2236, 0.2552], ["O", "2g", 0, 0.2785, 0.7605], ["O", "2h", 0.5, 0.2249, 0.4013], ["O", "2h", 0.5, 0.28, 0.9133]], "relaxed_in": "r²SCAN+U (U = 2.3 eV on Co)", "starting_structure": "a calculated one from the Materials Project"}, "ground_state": {"method": "r²SCAN+U", "program": "our DFT code", "energy_above_hull_meV_per_atom": 11, "magnetic_order": "antiferromagnetic", "kind_of_order_is_decided_in_this_method": false}, "notes_on_the_results": {"notes": ["The highest energy at which Ba 5p holds most of the states is −10.30 eV, and the next band begins 3.10 eV above that.", "The remaining notes are on the crystal's structure and ground state.", "The magnetic order is undecided, since the lowest states are too close to rank with confidence.", "The gap depends on the order: in r²SCAN+U and on the same k-points, another state, with a net moment of 4.0 μB per formula unit, has a gap that is 0.10 eV narrower.", "The electrons with a U may settle in several states, and this is the lowest that a search found in this cell."]}, "run_times": {"this_property": ["Our DFT code, r²SCAN+U single point with density of states, 2 runs (40 atoms, 54 k-points, 360-point k-mesh for the density of states, spin-polarised): 5.9 to 11 min each on 16 vCPUs (AMD EPYC).", "Of these, the runs added for the analysis of the shells (methods run: r²SCAN+U) used 2.8 vCPU-hours.", "Of these, the runs added for the analysis of the band edges (methods run: r²SCAN+U) used 95 vCPU-minutes.", "A calculation may also rest on runs that weren't added for it."]}}